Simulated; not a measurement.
{"series": "Ar through sheets with a divacancy", "what_changes": "the sheet", "about": "These values are gathered from the members' own records, and the series may have further members that aren't given here. A pair of members is compared in the methods that have both. The methods disagree on it if two put it in opposite orders, each by more than any stated margin, and it's otherwise too close to tell if one is within that margin. Signs are counted likewise. A percentage is null where the mean size is within the margin. Agreement between methods doesn't show that they're right.", "quantities": [{"quantity": "the highest saddle on the lowest way through that was found, over the free gas and the empty sheet (negative where it's no barrier to a molecule that comes from the gas), in eV", "methods_and_checks": ["Plane-wave PAW DFT in VASP 6.6.1, on a neutral, free-standing sheet. r²SCAN+rVV10 (in TaS₂ and NbS₂, rev-vdW-DF2) relaxed the minima and paths, which the learned potential PET-MAD-S 1.6 proposed, and the other functionals are single points at its structures. Energies are static, with no zero-point terms. This kind missed four of its five marks against measurements, in r²SCAN+rVV10, one of them only for want of two rates. The barriers out of bilayer silica's cage for Ar, Kr and Xe are 1% under, 11% over and 22% over those that we infer from release temperatures on Ru (Zhong et al., Adv. Funct. Mater. 29, 1806583), so their rise from Ar to Xe is 57% too steep. Ten wells on graphene are 19% deeper in all than values scaled from graphite's, and neon's twice as deep. Three wells' heights are within 4%. Of twelve measured limits on rates through perfect sheets, ten are met, and for two we have no rate. We found no measured barrier for a known vacancy, boundary or hole, so those are unchecked. The search can miss a lower path or minimum. Eight random cases were searched again, harder and from another seed: seven gave the same within 2 meV, and one a top 16% higher. In cells 1.8 times as large, three cases on graphene and h-BN had tops and wells within 7%. The other functionals are at the main one's lattice constant, so part of their spread is strain. In graphene and h-BN, RPBE gains about 0.8 eV for each Å by which the sheet's bonds lengthen in all, which can be most of a low barrier, and rev-vdW-DF2 a third of that. On the chalcogenides that turns the relaxations' noise into up to 0.01 eV, or all of helium's well. "], "members": [{"member": "graphene", "note": "The top isn't a saddle, but the lowest point nearby at which the states of 0 and 2 μB cross in r²SCAN+rVV10, so this path changes its total spin there, and no rate is given. Only those two were calculated there. Each functional's energy is the mean of the two, with the weights at which r²SCAN+rVV10's forces cancel, and the top's moments, gaps and charge are those of the state of 2 μB. ", "r²SCAN+rVV10": 7.22, "HSE06+D3(BJ)": 7.59, "rev-vdW-DF2": 7.44, "RPBE+D3(0)": 8.0}, {"member": "monolayer h-BN", "r²SCAN+rVV10": 2.68, "HSE06+D3(BJ)": 2.73, "rev-vdW-DF2": 3.02, "RPBE+D3(0)": 3.43}], "agreement": {"margin": 0.05, "all methods": {"on_each_member's_sign": {"disagree": 0}, "on_each_pair's_order": {"agree": 1, "disagree": 0}}, "HSE06+D3(BJ) against r²SCAN+rVV10": {"on_each_member's_sign": {"disagree": 0}, "on_each_pair's_order": {"agree": 1, "disagree": 0}, "mean_difference": 0.21, "mean_absolute_difference_as_percent_of_the_mean_size": 4.2, "mean_absolute_difference_in_changes_between_members_as_percent_of_their_mean_size": 7.0}, "rev-vdW-DF2 against r²SCAN+rVV10": {"on_each_member's_sign": {"disagree": 0}, "on_each_pair's_order": {"agree": 1, "disagree": 0}, "mean_difference": 0.28, "mean_absolute_difference_as_percent_of_the_mean_size": 5.7, "mean_absolute_difference_in_changes_between_members_as_percent_of_their_mean_size": 2.6}, "RPBE+D3(0) against r²SCAN+rVV10": {"on_each_member's_sign": {"disagree": 0}, "on_each_pair's_order": {"agree": 1, "disagree": 0}, "mean_difference": 0.765, "mean_absolute_difference_as_percent_of_the_mean_size": 15.5, "mean_absolute_difference_in_changes_between_members_as_percent_of_their_mean_size": 0.7}}}, {"quantity": "the lowest unbonded minimum that was found at the opening before any hump of the way through, from above, over the free gas and the empty sheet (negative where it binds), in eV", "methods_and_checks": ["Plane-wave PAW DFT in VASP 6.6.1, on a neutral, free-standing sheet. r²SCAN+rVV10 (in TaS₂ and NbS₂, rev-vdW-DF2) relaxed the minima and paths, which the learned potential PET-MAD-S 1.6 proposed, and the other functionals are single points at its structures. Energies are static, with no zero-point terms. This kind missed four of its five marks against measurements, in r²SCAN+rVV10, one of them only for want of two rates. The barriers out of bilayer silica's cage for Ar, Kr and Xe are 1% under, 11% over and 22% over those that we infer from release temperatures on Ru (Zhong et al., Adv. Funct. Mater. 29, 1806583), so their rise from Ar to Xe is 57% too steep. Ten wells on graphene are 19% deeper in all than values scaled from graphite's, and neon's twice as deep. Three wells' heights are within 4%. Of twelve measured limits on rates through perfect sheets, ten are met, and for two we have no rate. We found no measured barrier for a known vacancy, boundary or hole, so those are unchecked. The search can miss a lower path or minimum. Eight random cases were searched again, harder and from another seed: seven gave the same within 2 meV, and one a top 16% higher. In cells 1.8 times as large, three cases on graphene and h-BN had tops and wells within 7%. The other functionals are at the main one's lattice constant, so part of their spread is strain. In graphene and h-BN, RPBE gains about 0.8 eV for each Å by which the sheet's bonds lengthen in all, which can be most of a low barrier, and rev-vdW-DF2 a third of that. On the chalcogenides that turns the relaxations' noise into up to 0.01 eV, or all of helium's well. "], "members": [{"member": "graphene", "r²SCAN+rVV10": -0.11, "HSE06+D3(BJ)": -0.101, "rev-vdW-DF2": -0.098, "RPBE+D3(0)": -0.08}, {"member": "monolayer h-BN", "r²SCAN+rVV10": -0.102, "HSE06+D3(BJ)": -0.094, "rev-vdW-DF2": -0.093, "RPBE+D3(0)": -0.074}], "agreement": {"margin": 0.02, "all methods": {"on_each_member's_sign": {"disagree": 0}, "on_each_pair's_order": {"agree": 0, "disagree": 0, "too_close_to_tell": 1}}, "HSE06+D3(BJ) against r²SCAN+rVV10": {"on_each_member's_sign": {"disagree": 0}, "on_each_pair's_order": {"agree": 0, "disagree": 0, "too_close_to_tell": 1}, "mean_difference": 0.0085, "mean_absolute_difference_as_percent_of_the_mean_size": 8.0, "mean_absolute_difference_in_changes_between_members_as_percent_of_their_mean_size": null}, "rev-vdW-DF2 against r²SCAN+rVV10": {"on_each_member's_sign": {"disagree": 0}, "on_each_pair's_order": {"agree": 0, "disagree": 0, "too_close_to_tell": 1}, "mean_difference": 0.0105, "mean_absolute_difference_as_percent_of_the_mean_size": 9.9, "mean_absolute_difference_in_changes_between_members_as_percent_of_their_mean_size": null}, "RPBE+D3(0) against r²SCAN+rVV10": {"on_each_member's_sign": {"disagree": 0}, "on_each_pair's_order": {"agree": 0, "disagree": 0, "too_close_to_tell": 1}, "mean_difference": 0.029, "mean_absolute_difference_as_percent_of_the_mean_size": 27.4, "mean_absolute_difference_in_changes_between_members_as_percent_of_their_mean_size": null}}}]}